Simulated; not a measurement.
{"formula": "Sc4Rh7Si6", "space_group": "Im-3m", "property": "Bader charges", "method": {"name": "r²SCAN, with Bader's analysis of the density", "program": "our DFT code", "known_error": "In our tests on over 100 crystals, our DFT code's and VASP's mean charges of an element differed by 0.01 e in the median, and by about 0.3 e at most, in perchlorates, where our DFT code's match a calculation with all the electrons."}, "notes": ["Sites are numbered by element in the order of the structure's list, and are given only where an element's atoms differ by 0.05 e or more.", "A Bader charge is not an oxidation state: in a salt it's usually smaller, and in an alloy it also counts how the atoms share the space.", "Our own script averages the atoms' charges, and gives any maximum of the density on a bond between two like atoms of a non-metal or metalloid to those atoms.", "Electrons between the atoms, as in an electride, count as an atom's unless the density has a maximum there."], "values": {"mean_charges_e": {"Sc": 1.67, "Rh": -1.04, "Si": 0.1}, "charges_of_unlike_sites_e": {"Rh1": -0.97, "Rh2": -1.06}, "mean_basin_volumes_Å3": {"Sc": 10.1, "Rh": 18.3, "Si": 14.7}}, "structure": {"cell": {"a": 8.002}, "sites": [["Sc", "8c", 0.25, 0.25, 0.25], ["Rh", "2a", 0, 0, 0], ["Rh", "12d", 0.25, 0, 0.5], ["Si", "12e", 0.3215, 0, 0]], "relaxed_in": "r²SCAN", "starting_structure": "a calculated one from the Alexandria database"}, "ground_state": {"method": "r²SCAN", "program": "our DFT code", "energy_above_hull_meV_per_atom": 0, "magnetic_order": "none"}, "run_times": {"this_property": ["Our DFT code, r²SCAN single point with Bader charges (17 atoms, 7×7×7 k-mesh): 31 s on 4 vCPUs (AMD EPYC)."]}}